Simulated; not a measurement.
{"material": "amorphous HfAl₂O₅", "defect": "C in place of O", "method": "These results are calculated by density functional theory, in the hybrid HSE06 unless a key names another functional. The film is modelled by 6 periodic cells, with no surface, which were chosen from 8 for a low energy and a wide gap. First the learned potential PET-MAD-S 1.6 quenched them from the melt at about 70 K/ps, with springs to keep hot anions from pairing. r²SCAN then aged each by keeping whichever of over 100 local disturbances lowered it, and r²SCAN+rVV10 relaxed it to zero stress. Plain r²SCAN then relaxed its atoms once more. Each site is a random O atom of a cell. The film only relaxes about the defect, and isn't melted or annealed with it, so an impurity that was there during growth may be bonded otherwise. Our plane-wave PAW DFT code relaxed each charge at fixed volume and spin, first in r²SCAN (500 eV) from distorted starts and from the neighbouring charges' structures, and then in HSE06 (450 eV) from the best of those, at the k-point (¼, ¼, ¼), with Γ too for the band edges. Spin–orbit coupling and zero-point motion are left out. Charged cells have Kumagai and Oba's correction, and vertical levels that of Gake et al., both in our own code, with the film's dielectric constants from perturbation theory in r²SCAN, at Γ in one to three of its cells.", "known_error": "In our tests, mostly on vacancies, H and main-group guests in oxides and nitrides, a site's thermodynamic level in HSE06 moved by 0.05 eV in VASP at the same structures (root mean square), by 0.2 in a cell four times as large, and by 0.2 with 60% more starts, which moved a mean of six sites by 0.1. Most hardly moved, and a few by 1 eV or more. Those starts moved HSE06's vertical levels by 0.4 eV, and formation energies in both HSE06 and r²SCAN by 0.2, apart from two sites in Si₃N₄. Where we compared them, HSE06's gaps of such cells lay from about 1.5 eV under measured ones (SiO₂ and AlN) to about 1 over (Nb₂O₅), so whether a level near an edge is in a real film's gap isn't settled.", "check_against_measurements": "In HSE06, eleven vertical levels in amorphous oxides were 0.9 eV from measured absorption, photoemission and detrapping energies (root mean square), which misses our bar of 0.6, though an absorption also has the attraction that these leave out. The error in a change was 1.2 eV, against 2.1 for predicting none. HSE06's thermodynamic levels in two silicate glasses failed against redox potentials in melts: under 80% of pairs were in order, and changes were worse than predicting none. A melt compensates each charge and these cells don't, and the errors follow the defect's charge, by about 1 eV for each unit.", "definitions": "A level is the Fermi level at which two relaxed charges are equal in energy, whatever barrier lies between them. A vertical level keeps the atoms of its first charge, and has no attraction between electron and hole. Each method's edges are its own highest filled and lowest empty levels of the same cell with nothing added. They can be tail states, and they and the film's own traps can lie on the miscoordinated atoms that a fast quench leaves. U is the level at which a charge gains an electron less that at which it loses one. It is given only at sites where every carrier is on or beside the defect, so its mean needn't be the difference of the mean levels. A carrier counts as spread if under about half of it lies in a sphere of 15 atoms' volume. So small a cell can't hold a shallow, hydrogen-like state. A state with no unpaired electron is spin-restricted. Each method has its own state of each charge, which is the lowest that it found, except that one with a spread carrier has to be 0.7 eV lower to count, and one with a carrier trapped elsewhere 0.5 eV. Charges that weren't tried can be lower, as the film itself can trap further carriers. A bond is any contact within 0.45 Å of the covalent radii's sum that no third atom bridges at over 80°. Formation energies have the Fermi level at the method's own valence edge, and exchange atoms with graphite and O₂ molecules. They leave out what the glass itself gained, where undoing the defect shows a gain. An atom's spin or share is that in its Voronoi cell.", "charges_tried": ["+2", "+1", "0", "−1", "−2"], "site": "5 of 6", "place_angstrom": [5.77, 10.23, 5.6], "bonds_of_the_O_that_was_there_in_r2scan": "Al at 1.75, Al at 1.75, Hf at 2.14 Å", "the_host_cells_atoms_by_number_of_bonds_in_r2scan": {"Al": {"4": 15, "5": 12, "6": 1}, "Hf": {"5": 1, "6": 10, "7": 3}, "O": {"2": 6, "3": 56, "4": 8}}, "structure_before_relaxing_made_from_the_r2scan_host": {"lattice_angstrom": [[10.618, 0.159, -0.004], [0.159, 11.308, 0.23], [-0.005, 0.229, 10.898]], "positions_angstrom": {"Al1": [0.99, 9.96, 5.15], "Al2": [2.52, 11.26, 3.13], "Al3": [4.6, 9.72, 4.42], "Al4": [9.24, 10.96, 9.61], "Al5": [4.25, 2.27, 3.97], "Al6": [3.45, 5.4, 7.94], "Al7": [0.37, 10.29, 1.71], "Al8": [7.95, 9.86, 1.03], "Al9": [1.33, 5.86, 6.26], "Al10": [2.02, 4.98, 10.68], "Al11": [8.77, 0.58, 6.3], "Al12": [4.76, 6.37, 10.6], "Al13": [8.96, 1.45, 0.62], "Al14": [5.3, 5.09, 2.77], "Al15": [1.32, 0.73, 10.4], "Al16": [6.18, 1.04, 2.01], "Al17": [0.28, 8.64, 10.12], "Al18": [4.34, 3.21, 1.13], "Al19": [1.11, 1.17, 5.49], "Al20": [1.08, 3.37, 8.15], "Al21": [9.32, 8.65, 3.55], "Al22": [3.36, 9.65, 9.55], "Al23": [10.14, 5.83, 8.77], "Al24": [3.46, 7.29, 4.1], "Al25": [6.49, 0.38, 4.96], "Al26": [2.28, 7.64, 0.85], "Al27": [2.99, 8.5, 6.92], "Al28": [2.62, 1.19, 8.22], "Hf29": [7.99, 7.47, 10.2], "Hf30": [9.93, 8.75, 7.07], "Hf31": [6.82, 5.94, 7.63], "Hf32": [9.13, 1.92, 3.62], "Hf33": [6.51, 9.34, 7.4], "Hf34": [1.32, 2.82, 2.35], "Hf35": [6.52, 7.05, 4.59], "Hf36": [5.72, 0.67, 9.84], "Hf37": [5.57, 2.73, 7.17], "Hf38": [8.48, 2.88, 8.6], "Hf39": [5.12, 9.12, 1.51], "Hf40": [1.18, 5.87, 3.1], "Hf41": [9.1, 4.32, 5.71], "Hf42": [8.8, 5.41, 2.33], "O43": [9.84, 7.03, 2.91], "O44": [-0.4, 8.75, 5.03], "O45": [10.76, 5.18, 5.09], "O46": [4.16, 9.29, 8.01], "O47": [4.97, 4.94, 0.99], "O48": [6.89, 5.74, 3.03], "O49": [3.45, 5.52, 9.72], "O50": [10.42, 11.64, 10.9], "O51": [6.49, 10.65, 1.79], "O52": [8.18, 5.79, 0.59], "O53": [8.33, 10.14, 6.82], "O54": [2.52, 7.51, 2.63], "O55": [5.89, 7.5, 6.52], "O56": [1.64, 2.17, 9.41], "O57": [6.76, 1.24, 6.45], "O58": [10.59, 6.75, 7.27], "O59": [5.05, 4.78, 7.62], "O60": [10.23, 1.65, 1.87], "O61": [4.64, 5.96, 4.13], "O62": [2.31, 4.28, 3.22], "O63": [3.49, 8.68, 5.24], "O64": [6.07, 6.77, 9.51], "O65": [2.81, 6.82, 7.22], "O66": [4.97, 3.37, 2.82], "O67": [10.62, 11.42, 5.97], "O68": [7.7, 8.43, 4.06], "O69": [8.99, 0.97, 8.14], "O70": [7.84, 5.96, 5.76], "O71": [7.95, 7.96, 8.06], "O72": [8.13, 0.37, 4.42], "O73": [9.1, 2.97, 10.39], "O74": [4.14, 7.57, 0.55], "O75": [10.39, 9.83, 8.73], "O76": [0.83, 8.78, 0.91], "O77": [2.26, -0.05, 4.84], "O78": [2.14, 8.4, 9.92], "O79": [8.38, 5.52, 8.87], "O80": [8.55, 3.84, 3.77], "O81": [9.14, 2.3, 5.74], "O82": [1.06, 10.2, 3.36], "O83": [5.16, 8.28, 3.45], "O84": [6.88, 8.38, 0.8], "O85": [0.81, 4.68, 9.48], "O86": [9.29, 9.92, 2.24], "O87": [1.63, 1.9, 6.98], "O88": [1.64, 6.0, 0.91], "O89": [4.33, 1.43, 8.38], "O90": [7.76, 1.75, 1.97], "O91": [5.18, 1.71, 0.68], "O92": [10.57, 4.48, 2.12], "O93": [4.48, 10.43, 10.74], "O94": [1.75, 0.12, 1.15], "O95": [4.0, 10.35, 2.89], "O96": [7.82, 0.41, 10.65], "O97": [10.08, 7.26, 9.83], "O98": [0.55, 2.11, 4.11], "O99": [2.31, 11.07, 9.36], "O100": [10.04, 3.94, 7.63], "O101": [2.12, 4.47, 7.22], "O102": [8.93, 9.39, 10.57], "O103": [7.35, 3.9, 7.08], "O104": [2.63, 3.32, 0.68], "O105": [5.53, 1.03, 3.66], "O106": [4.38, 2.61, 5.63], "O107": [2.01, 6.57, 4.81], "O108": [2.95, 1.66, 2.95], "O109": [6.58, 10.49, 9.0], "O110": [6.56, 2.34, 9.05], "O111": [1.36, 9.09, 6.71], "C112": [5.77, 10.23, 5.6]}}, "gap_in_hse06_ev": 5.74, "gap_in_r2scan_ev": 4.64, "levels": [{"charges": "+2/+1", "above_valence_edge_in_hse06_ev": 3.03, "below_conduction_edge_in_hse06_ev": 2.71, "above_valence_edge_in_r2scan_ev": 2.11}, {"charges": "+1/0", "above_valence_edge_in_hse06_ev": 3.01, "below_conduction_edge_in_hse06_ev": 2.73, "above_valence_edge_in_r2scan_ev": 2.23}, {"charges": "0/−1", "above_valence_edge_in_hse06_ev": 3.23, "below_conduction_edge_in_hse06_ev": 2.51, "above_valence_edge_in_r2scan_ev": 2.15}, {"charges": "−1/−2", "above_valence_edge_in_hse06_ev": 3.45, "below_conduction_edge_in_hse06_ev": 2.29, "above_valence_edge_in_r2scan_ev": 2.75}, {"charges": "+2/0", "above_valence_edge_in_hse06_ev": 3.02, "below_conduction_edge_in_hse06_ev": 2.72, "above_valence_edge_in_r2scan_ev": 2.17}], "vertical_levels": [{"from_charge": "+2", "to_charge": "+1", "above_valence_edge_in_hse06_ev": 4.54, "below_conduction_edge_in_hse06_ev": 1.2}, {"from_charge": "+1", "to_charge": "+2", "above_valence_edge_in_hse06_ev": 1.49, "below_conduction_edge_in_hse06_ev": 4.25}, {"from_charge": "+1", "to_charge": "0", "above_valence_edge_in_hse06_ev": 5.28, "below_conduction_edge_in_hse06_ev": 0.46}, {"from_charge": "0", "to_charge": "+1", "above_valence_edge_in_hse06_ev": 0.64, "below_conduction_edge_in_hse06_ev": 5.1}, {"from_charge": "0", "to_charge": "−1", "above_valence_edge_in_hse06_ev": 6.06, "below_conduction_edge_in_hse06_ev": -0.32, "notes_on_hse06": ["Here it lies within the conduction band."]}, {"from_charge": "−1", "to_charge": "0", "above_valence_edge_in_hse06_ev": 1.61, "below_conduction_edge_in_hse06_ev": 4.13}, {"from_charge": "−1", "to_charge": "−2", "above_valence_edge_in_hse06_ev": 5.15, "below_conduction_edge_in_hse06_ev": 0.59}, {"from_charge": "−2", "to_charge": "−1", "above_valence_edge_in_hse06_ev": 1.88, "below_conduction_edge_in_hse06_ev": 3.86}], "u_by_charge_in_hse06_ev": {"+1": -0.03, "0": 0.22, "−1": 0.22}, "states_in_hse06": [{"charge": "+2", "unpaired_electrons": 0, "carriers": "on or beside the defect", "lowest_of_the_charges_tried_at_fermi_levels": "below 3.02 eV", "formation_energy_in_r2scan_ev": 4.23, "correction_included_in_hse06_ev": 0.56, "bonds_of_the_added_C": "O at 1.29, Al at 2.22, Hf at 2.29, Hf at 2.35 Å", "new_bonds_between_anions": ["O71–C112 at 1.29 Å"], "other_minima": [{"uncorrected_energy_over_this_in_hse06_ev": 0.46, "unpaired_electrons": 0}], "unpaired_electrons_tried_in_either_method": [0, 2], "starts": {"HSE06": 2, "r²SCAN": 21}, "largest_force_ev_per_angstrom": 0.03, "relaxed_positions_of_atoms_that_moved_over_0.15_angstrom": {"Al1": [1.04, 9.98, 5.0], "Al2": [2.59, 11.31, 2.83], "Al3": [4.09, 10.22, 4.73], "Al11": [8.89, 0.55, 6.19], "Hf29": [7.99, 7.36, 10.31], "Hf30": [10.29, 8.75, 6.99], "Hf31": [6.67, 5.82, 7.59], "Hf33": [6.04, 9.41, 7.4], "Hf38": [8.45, 2.61, 8.4], "O51": [6.44, 10.72, 1.6], "O53": [5.52, 10.48, 5.71], "O59": [4.97, 4.64, 7.66], "O63": [3.7, 8.62, 5.26], "O68": [7.68, 8.54, 4.21], "O69": [9.02, 0.71, 8.02], "O71": [8.12, 8.72, 7.46], "O73": [9.12, 2.84, 10.17], "O77": [2.44, -0.12, 4.87], "O79": [8.33, 6.01, 8.66], "O82": [1.11, 10.37, 3.28], "O83": [5.14, 8.05, 3.25], "O94": [1.8, 0.05, 0.98], "O100": [9.95, 4.04, 7.7], "O106": [4.37, 2.45, 5.61], "O111": [1.53, 9.15, 6.57], "C112": [8.22, 9.85, 6.85]}}, {"charge": "+1", "unpaired_electrons": 1, "carriers": "on or beside the defect", "formation_energy_in_r2scan_ev": 6.35, "correction_included_in_hse06_ev": 0.12, "bonds_of_the_added_C": "O at 1.44, Al at 2.18, Hf at 2.21, Hf at 2.23 Å", "new_bonds_between_anions": ["O71–C112 at 1.44 Å"], "atoms_with_most_spin": [{"atom": "C112", "spin": 0.66}, {"atom": "O71", "spin": 0.17, "from_the_added_atom_angstrom": 1.4, "bonds": "C at 1.44, Hf at 2.14, Hf at 2.20, Hf at 2.78 Å"}], "other_minima": [{"uncorrected_energy_over_this_in_hse06_ev": 0.18, "unpaired_electrons": 1}], "unpaired_electrons_tried_in_either_method": [1, 3], "starts": {"HSE06": 2, "r²SCAN": 21}, "largest_force_ev_per_angstrom": 0.038, "relaxed_positions_of_atoms_that_moved_over_0.15_angstrom": {"Al2": [2.59, 11.31, 2.86], "Al3": [4.08, 10.21, 4.76], "Hf30": [10.18, 8.76, 7.01], "Hf31": [6.69, 5.84, 7.58], "Hf33": [6.12, 9.39, 7.42], "Hf38": [8.45, 2.67, 8.48], "O44": [-0.3, 8.74, 4.91], "O51": [6.44, 10.72, 1.65], "O53": [5.5, 10.45, 5.73], "O63": [3.64, 8.62, 5.27], "O69": [9.05, 0.81, 8.08], "O71": [8.12, 8.71, 7.77], "O77": [2.43, -0.12, 4.9], "O79": [8.33, 5.96, 8.7], "O82": [1.12, 10.37, 3.3], "O83": [5.11, 8.05, 3.27], "O111": [1.48, 9.14, 6.6], "C112": [8.22, 9.8, 6.84]}}, {"charge": "0", "unpaired_electrons": 0, "carriers": "on or beside the defect", "lowest_of_the_charges_tried_at_fermi_levels": "above 3.02 eV and below 3.23 eV", "formation_energy_in_r2scan_ev": 8.58, "bonds_of_the_added_C": "O at 1.54, Al at 1.95, Al at 1.97, Hf at 2.31 Å", "new_bonds_between_anions": ["O68–C112 at 1.54 Å"], "other_minima": [{"uncorrected_energy_over_this_in_hse06_ev": 0.3, "unpaired_electrons": 0}, {"uncorrected_energy_over_this_in_hse06_ev": 0.53, "unpaired_electrons": 2}], "unpaired_electrons_tried_in_either_method": [0, 2], "starts": {"HSE06": 3, "r²SCAN": 31}, "largest_force_ev_per_angstrom": 0.021, "relaxed_positions_of_atoms_that_moved_over_0.15_angstrom": {"Al3": [4.75, 9.56, 4.19], "Al21": [9.19, 8.8, 3.63], "Al25": [6.63, 0.15, 4.85], "Hf35": [6.3, 7.15, 4.79], "Hf42": [8.67, 5.47, 2.43], "O43": [9.61, 7.14, 3.03], "O48": [6.81, 5.88, 3.15], "O53": [8.48, 10.13, 6.97], "O55": [5.77, 7.36, 6.77], "O57": [6.69, 1.05, 6.35], "O61": [4.58, 5.96, 4.3], "O63": [3.63, 8.65, 5.17], "O68": [7.5, 8.77, 4.25], "O72": [8.29, 0.32, 4.4], "O83": [5.08, 8.09, 3.18], "O92": [10.49, 4.56, 2.23], "C112": [6.47, 9.51, 5.11]}}, {"charge": "−1", "unpaired_electrons": 1, "carriers": "on or beside the defect", "lowest_of_the_charges_tried_at_fermi_levels": "above 3.23 eV and below 3.45 eV", "formation_energy_in_r2scan_ev": 10.73, "correction_included_in_hse06_ev": 0.13, "bonds_of_the_added_C": "Al at 1.99, Hf at 2.17, Hf at 2.22, Al at 2.23 Å", "atoms_with_most_spin": [{"atom": "C112", "spin": 0.73}], "unpaired_electrons_tried_in_either_method": [1], "starts": {"HSE06": 1, "r²SCAN": 24}, "largest_force_ev_per_angstrom": 0.024, "relaxed_positions_of_atoms_that_moved_over_0.15_angstrom": {"Al1": [1.04, 9.72, 5.12], "Al2": [2.61, 11.43, 2.91], "Al3": [4.38, 10.11, 4.48], "Al5": [4.26, 1.97, 4.08], "Al11": [9.18, 0.56, 6.24], "Al12": [4.76, 6.26, 10.72], "Al14": [5.19, 4.98, 2.9], "Al18": [4.18, 3.0, 1.4], "Al19": [1.47, 1.22, 5.35], "Al24": [3.41, 7.47, 4.1], "Al25": [6.75, 0.13, 5.17], "Hf34": [1.3, 2.94, 2.25], "O47": [4.82, 4.82, 1.13], "O53": [5.61, 10.23, 5.73], "O57": [6.69, 1.43, 6.32], "O63": [3.1, 9.01, 5.17], "O66": [5.04, 3.24, 3.01], "O67": [11.05, 11.43, 5.85], "O72": [8.31, 0.38, 4.34], "O77": [2.95, 0.41, 4.59], "O81": [9.34, 2.29, 5.7], "O82": [1.21, 10.35, 3.42], "O83": [5.0, 8.43, 3.64], "O95": [4.0, 10.4, 2.75], "O98": [0.75, 2.06, 4.0], "O105": [5.61, 0.79, 3.77], "O108": [3.13, 1.81, 2.58], "O111": [1.24, 9.01, 6.79], "C112": [8.27, 10.2, 6.65]}}, {"charge": "−2", "unpaired_electrons": 0, "lowest_of_the_charges_tried_at_fermi_levels": "above 3.45 eV", "formation_energy_in_r2scan_ev": 13.48, "correction_included_in_hse06_ev": 0.43, "bonds_of_the_added_C": "Al at 1.87, Al at 1.88, Hf at 2.07, Hf at 2.48 Å", "unpaired_electrons_tried_in_either_method": [0], "starts": {"HSE06": 1, "r²SCAN": 11}, "largest_force_ev_per_angstrom": 0.039, "relaxed_positions_of_atoms_that_moved_over_0.15_angstrom": {"Al3": [4.76, 9.61, 4.32], "Al4": [8.7, 10.71, 9.05], "Al5": [4.29, 2.12, 4.02], "Al14": [5.17, 5.05, 2.94], "Al18": [4.25, 3.16, 1.28], "Al25": [6.63, 0.09, 4.91], "Hf33": [6.37, 9.2, 7.39], "Hf35": [6.42, 7.2, 4.7], "Hf42": [8.7, 5.77, 2.65], "O43": [10.21, 7.21, 2.82], "O44": [-0.58, 8.9, 5.05], "O47": [4.81, 4.92, 1.13], "O48": [6.74, 5.67, 3.17], "O50": [10.43, 11.68, 11.09], "O52": [8.27, 5.94, 0.82], "O53": [8.45, 10.24, 7.17], "O55": [5.74, 7.31, 6.75], "O61": [4.59, 5.99, 4.32], "O62": [2.45, 4.31, 3.17], "O64": [6.1, 6.61, 9.63], "O68": [7.99, 7.69, 3.58], "O72": [8.29, 0.4, 4.44], "O83": [5.12, 8.14, 3.24], "O92": [10.55, 4.6, 2.3], "O109": [6.76, 10.56, 9.0], "C112": [6.31, 9.59, 5.36]}}]}